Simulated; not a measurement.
{"formula": "Fe3O2F4", "space_group": "Cmmm", "property": "relaxed structure and formation energy", "method": {"name": "r²SCAN+U (U = 2.5 eV on Fe)", "program": "dft", "known_error": "On oxides and halides with a U in our tests, it missed measured formation enthalpies by 0.03 eV per atom and volumes by 1% on average. Its competing phases and elements may have used any of our builds. Put on one zero, their energies agreed within 0.13 meV per atom in nine of ten, but about one magnetic run in fifty ended in another state."}, "notes": ["A learned potential took the relaxation's first steps, and DFT finished it. No distortion of lower symmetry was looked for, except any that an order of spins or orbitals brings, so the crystal may be unstable against one.", "The hull is built from a list of measured and predicted phases of these elements, in the same method. Most of those were relaxed by a learned potential and then loosely by DFT, which in a few left the potential's cell as it was.", "The energies of the metals with a U, and of O₂, F₂ and Cl₂, each have a shift that is fitted to measured formation enthalpies.", "In our tests on fluorides of Cr and Co, the method favoured the metal's higher valence by about 0.2 eV per metal atom, which bears on the energy above the hull.", "A label such as Fe1 counts that element's sites, in the structure's order.", "The formation energy is relative to Fe's fitted energy, O₂'s fitted energy and F₂'s fitted energy.", "In our tests on five chlorides and bromides, the gap in r²SCAN with a U was up to 1.5 eV too narrow. We have tested no fluoride, whose gap may be several eV too narrow.", "r²SCAN+U can choose the wrong magnetic order, or give one to a crystal that really has none."], "caution": "Some of these results are doubtful; see the notes after them.", "values": {"formation_energy_eV_per_atom": -2.2, "energy_above_hull_meV_per_atom": 58, "band_gap_eV": 0.9, "gap_is_direct": false, "least_direct_gap_eV": 1.06, "density_g_per_cm3": 4.52, "volume_Å3_per_atom": 11.24, "magnetic_order": "ferrimagnetic", "kind_of_order_is_decided_in_this_method": true, "net_moment_μB_per_formula_unit": 1.0, "dimensions_of_bonding": 3, "is_polar": false, "nearest_neighbours_Å": {"Fe–O": 1.92, "Fe–F": 1.94}, "neighbours": {"Fe1": "2 O at 1.93 Å and 4 F at 2.05 Å [FeO₂F₄ octahedron, angles 82 to 98°]", "Fe2": "4 O at 2.03 Å and 2 F at 2.08 Å [FeO₄F₂ octahedron, angles 81 to 99°]", "Fe3": "2 O at 1.92 Å and 4 F (2 at 1.94 and 2 at 2.11 Å) [FeO₂F₄ octahedron, angles 79 to 107°]", "Fe4": "1 O at 1.93 Å and 5 F (4 at 2.06 and 1 at 2.12 Å) [FeOF₅ octahedron, angles 81 to 97°]", "O1": "3 Fe (1 at 1.93 and 2 at 2.03 Å)", "O2": "3 Fe (2 at 1.92 and 1 at 1.93 Å)", "F1": "3 Fe (2 at 2.05 and 1 at 2.12 Å)", "F2": "3 Fe (1 at 2.08 and 2 at 2.11 Å)", "F3": "3 Fe (1 at 1.94 and 2 at 2.06 Å)"}, "shortest_distances_of_other_pairs_Å": {"Fe–Fe": 3.08}, "lowest_mixture_of_other_formulas": [{"formula": "Fe2O3", "space_group": "R-3c", "share_of_atoms": 0.37, "formation_energy_eV_per_atom": -1.703, "structure_is_from": "the Materials Project"}, {"formula": "FeF2", "space_group": "P4_2/mnm", "share_of_atoms": 0.333, "formation_energy_eV_per_atom": -2.537, "structure_is_from": "the Materials Project"}, {"formula": "FeF3", "space_group": "R-3c", "share_of_atoms": 0.296, "formation_energy_eV_per_atom": -2.638, "structure_is_from": "the Materials Project"}], "energy_above_that_mixture_meV_per_atom": 58}, "structure": {"cell": {"a": 6.524, "b": 20.107, "c": 3.083}, "sites": [["Fe", "2a", 0, 0, 0], ["Fe", "2c", 0.5, 0, 0.5], ["Fe", "4i", 0, 0.325, 0], ["Fe", "4j", 0, 0.1725, 0.5], ["O", "4g", 0.2965, 0, 0], ["O", "4j", 0, 0.2684, 0.5], ["F", "4j", 0, 0.0672, 0.5], ["F", "4j", 0, 0.3964, 0.5], ["F", "8p", 0.2065, 0.1594, 0]], "relaxed_in": "r²SCAN+U (U = 2.5 eV on Fe)", "before_relaxation": {"source": "a calculated one from the Materials Project", "space_group": "Cmmm", "cell": {"a": 6.671, "b": 20.687, "c": 3.108}, "sites": [["Fe", "2a", 0, 0, 0], ["Fe", "2c", 0.5, 0, 0.5], ["Fe", "4i", 0, 0.325, 0], ["Fe", "4j", 0, 0.1715, 0.5], ["O", "4g", 0.2984, 0, 0], ["O", "4j", 0, 0.2702, 0.5], ["F", "4j", 0, 0.0653, 0.5], ["F", "4j", 0, 0.3952, 0.5], ["F", "8p", 0.2049, 0.1609, 0]]}}, "notes_on_the_results": {"notes": ["Through their 2 O and 4 F, Fe1 and Fe3 each share edges with 2 Fe, and corners with 8 Fe (Fe–O/F–Fe 126 to 133°). Through its 4 O and 2 F, Fe2 shares edges with 2 Fe, and corners with 8 Fe (Fe–O/F–Fe 131 to 133°). Through its 1 O and 5 F, Fe4 shares edges with 2 Fe, and corners with 8 Fe (Fe–O/F–Fe 126 to 131°).", "Another structure of this formula, one from the Materials Project in space group C2, lies 22 meV per atom below the crystal. That structure has a formation energy of −2.222 eV per atom and 11.3 Å³ per atom, and is listed with 18 atoms in its primitive cell. On its own mesh of k-points, that structure's gap is 0.8 eV in r²SCAN+U (a full calculation may find another magnetic order, and a gap that differs by about 1 eV).", "Occupations of the d shells' natural orbitals, out of 1 for each spin, with U = 2.5 eV on Fe: Fe1, majority 1.00, 0.99 × 3, 0.98 and minority 0.27, 0.18, 0.15, 0.13, 0.04; Fe2, majority 1.00, 0.99 × 3, 0.98 and minority 0.31, 0.16, 0.11, 0.09, 0.07; Fe3, majority 1.00 × 2, 0.99 × 3 and minority 0.24, 0.20, 0.12, 0.10, 0.09; Fe4, majority 1.00, 0.99 × 3, 0.98 and minority 0.99, 0.12, 0.06, 0.04 × 2.", "The electrons with a U may settle in several states, and this is the lowest that a search found in this cell.", "The band gap runs from the top of the valence bands at the zone-boundary point k = (0.5, 0.5, 0.5) in the majority spin to the bottom of the conduction bands at the zone-boundary point k = (0.5, 0.5, 0.5) in the other. The least direct gap within one spin lies at the zone-boundary point k = (0.5, 0.5, 0). Here k is in the reciprocal axes of the conventional cell."]}, "run_times": {"relaxation_and_ground_state": ["The learned potential PET-OMat, first guess at the structure, which DFT may not use (18 atoms): 12 s on 4 vCPUs (AMD EPYC).", "r²SCAN+U single point, 29 runs (18 atoms): from 13 s (24 k-points, spin-polarised, light settings) to 52 s (84 k-points, spin-polarised, light settings) on 4 vCPUs (Intel Xeon), summing to 17 min.", "r²SCAN+U single point, 23 runs (spin-polarised): from 15 s (36 atoms, 42 k-points, light settings) to 75 s (36 atoms, 60 k-points, light settings) on 16 vCPUs, summing to 13 min.", "r²SCAN+U search for the lowest filling of the orbitals, 2 runs (18 atoms, 15 k-points, spin-polarised, light settings): 17 s to 3.7 min each on 4 vCPUs (Intel Xeon).", "r²SCAN+U relaxation, 2 runs (18 atoms, 84 k-points, spin-polarised, 7 steps): 32 to 35 s each on 16 vCPUs (Intel Xeon).", "r²SCAN+U single point with band energies, 3 runs (18 atoms, 192 k-points, spin-polarised): from 14 s (bands at 10 k-points) to 55 s (bands at 135 k-points) on 16 vCPUs (Intel Xeon), summing to 91 s.", "Together these used 5.6 vCPU-hours."]}}